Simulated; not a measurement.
{"formula": "La2MnNiSi4", "space_group": "Amm2", "property": "plasma frequency and Fermi velocity", "method": {"name": "r²SCAN", "program": "The DFT code and BoltzTraP2 26.3.1", "known_error": "In our tests on 28 metals, its plasma frequencies missed the measured ones by 13% in the median and were mostly too high, most of all in the magnets Fe and FeSn, at 1.7 and 2.6 times the measured."}, "notes": ["BoltzTraP2 interpolated the bands from 2227 irreducible k-points. The sums over the Fermi surface are at 300 K, without spin–orbit coupling. The plasma frequency is Drude's, unscreened. All electrons are taken to have one mean free path λ, which isn't calculated. Correlations that make electrons heavier are left out.", "These are the figures of the magnetic order that is given, and can change much with that order.", "The remaining notes are on the crystal's structure and ground state.", "r²SCAN can give a metal moments that are too large, or that the real one lacks, and can choose the wrong order."], "values": {"plasma_frequency_eV": 1.72, "rms_fermi_velocity_1e5_m_per_s": 2.33, "resistivity_times_mean_free_path_1e-16_ohm_m2": 43.9, "lowest_plasma_frequency_eV": 1.47, "highest_plasma_frequency_eV": 2.09, "resistivity_times_mean_free_path_along_best_axis_1e-16_ohm_m2": 36.3, "resistivity_times_mean_free_path_along_worst_axis_1e-16_ohm_m2": 53.6}, "structure": {"cell": {"a": 4.127, "b": 4.245, "c": 17.173}, "sites": [["La", "2a", 0, 0, 0], ["La", "2b", 0.5, 0, 0.2074], ["Mn", "2a", 0, 0, 0.3528], ["Ni", "2b", 0.5, 0, 0.8546], ["Si", "2a", 0, 0, 0.6391], ["Si", "2a", 0, 0, 0.7834], ["Si", "2b", 0.5, 0, 0.4252], ["Si", "2b", 0.5, 0, 0.5672]], "relaxed_in": "r²SCAN", "starting_structure": "a calculated one from the Open Quantum Materials Database"}, "ground_state": {"method": "r²SCAN", "program": "dft", "energy_above_hull_meV_per_atom": 42, "magnetic_order": "antiferromagnetic"}, "notes_on_the_results": {"notes": ["The plasma frequency is 2.09 eV along a, 1.54 along b and 1.47 along c, with a root mean square of 1.72. On their own k-mesh, these sums have 0.39 states per eV and atom at the Fermi level.", "The resistivity times λ is 36.3 × 10⁻¹⁶ Ω m² along a, 45.2 along b and 53.6 along c, with a harmonic mean of 43.9."]}, "run_times": {"this_property": ["r²SCAN single point with band energies, 13 runs (16 atoms, 288 k-points, spin-polarised): from 65 s (bands at 60 k-points) to 4.8 min (bands at 557 k-points) on 16 vCPUs, summing to 26 min.", "BoltzTraP2, band interpolation and Boltzmann transport, 5 runs (16 atoms, 14 bands): from 5 s (60 irreducible k-points) to 39 s (2,227 irreducible k-points) on 4 vCPUs (AMD EPYC), summing to 63 s.", "Together these used 7.0 vCPU-hours."]}}